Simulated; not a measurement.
{"material": "amorphous SiO₂/largely crystalline HfO₂ with an oxide layer of 50% Ac and 50% Zr", "family": "dipole layers between amorphous silica and largely crystalline hafnia", "design": {"dopant": "Zr", "codopant": "Ac", "share": 50}, "added_cations_1e14_per_cm2": {"Ac": 3.63, "Zr": 3.63}, "method": "Learned potentials made this structure. NEP89 quenched the two films, and PET-MAD relaxed them, and then, with every mass set to 25 u, melted the middle of the stack at 5000 K, held it at 3200 K for 4.5 ps, cooled it to 1400 K in 9 ps and then to 100 K, and relaxed it. r²SCAN at 500 eV (PAW, Γ point, dipole correction) then relaxed it for up to 12 steps, towards 0.12 eV/Å. Atoms tagged 0 stayed where the potentials put them, and those tagged 2 moved as one body. The undoped stacks' and crystalline oxides' values were calculated beforehand in the DFT code, with the same PAW files. A threshold shift is the vacuum step of a blank, which is the same stack with a layer of HfO₂, less this stack's.", "check_against_measurements": "This method missed its check: for six elements, differences between mean shifts were 0.32 V off, where 0.25 was allowed and predicting no change gives 0.44. That supports a large change's direction, and not its size. The other quantities are unchecked. No measured shift was compared for Ac. No measured shift was compared for Zr.", "limits": "There is no silicon channel, gate metal or fixed charge, and the layer was put at the interface by hand. The potentials have no explicit long-range electrostatics. PET-MAD's energies favour large dipoles more than r²SCAN's do, so it probably exaggerates differences between layers. The slab's free faces can set its gap. The melt's height is fixed by an assumed volume for each oxide, which the added thickness mostly repeats.", "note": "This is one small glass. Its step scatters from glass to glass by 0.6 to 1.2 V, depending on the layer, so only the mean of many is a prediction. A state's shares are as the DFT code divides it among the atoms, and another division would give other shares.", "zero_of_the_shifts": "The blank only adds HfO₂ to HfO₂, which should shift nothing, yet its vacuum step lies 0.26 ± 0.05 V from that of the stack with no layer, for an unknown cause. So the zero of these shifts is unsure by about that much, and those from the blank were mostly more negative than the measured ones.", "threshold_shift_of_all_cells_V": {"mean": -0.488, "standard_error": 0.071, "cells": 126, "mean_from_the_stack_with_no_layer": -0.225}, "r2SCAN": {"vacuum_step_hafnia_less_silica_eV": -0.866, "slab_gap_eV": 4.445, "highest_filled_state_shares": {"Si": 0.0, "O": 0.95, "Hf": 0.03, "Zr": 0.01, "Ac": 0.0}, "lowest_empty_state_shares": {"Si": 0.0, "O": 0.42, "Hf": 0.52, "Zr": 0.05, "Ac": 0.0}, "threshold_shift_V": -1.0, "largest_force_left_eV_per_angstrom": 0.047, "dopants": {"Ac": {"effective_coordination_number": 6.19, "oxygen_bond_angstrom": 2.561, "share_of_its_oxygens_on_Si": 0.54, "share_of_its_oxygens_on_Hf": 0.29}, "Zr": {"effective_coordination_number": 5.08, "oxygen_bond_angstrom": 2.092, "share_of_its_oxygens_on_Si": 0.36, "share_of_its_oxygens_on_Hf": 0.55}}, "Si_O_Si_bridges": 42, "oxygens_on_one_Si": 12, "O_O_bonds": 0}, "structure_from_the_learned_potentials": {"cell_angstrom": [10.5, 10.5, 30.0], "elements": "Si O O O O Si O Si O O O O O O O O Si O O O O Si Si O Si Si Si Si O O O O O O O O O Si O O O Si Si O O O Si O Si Si Si Si O O Si O O O O O O O Si Si O O Si Si O Si O O O O O O O Hf O O O O O O Hf Hf Hf Hf Hf Hf Hf O O Hf Hf Hf Hf Hf Hf Hf Hf Hf Hf O O O O O Hf O O O Hf O O Hf O O O O O O O O O O O O O Hf O O Hf O O O O O Hf O O O O O O O Zr Ac O O O Zr Ac Zr Ac O O O Zr O O Ac O O O O", "tags": "0000011001100101111111111000100010000001101111100111010010010100111111102211121211121211122221211111122122122111212211122212221222112222111221121111111111111111111111", "positions_angstrom": [[9.438, 1.567, 7.619], [3.667, 6.087, 7.778], [10.252, 8.343, 5.999], [7.912, 2.169, 7.772], [0.241, 3.894, 8.9], [10.076, 9.447, 12.085], [4.927, 1.421, 12.036], [0.986, 3.529, 7.527], [6.335, 0.138, 7.534], [6.401, 5.982, 12.253], [6.396, 3.473, 11.654], [3.45, 8.221, 9.302], [4.907, 9.695, 5.642], [1.583, 2.351, 10.734], [9.073, 8.654, 8.498], [2.526, 3.906, 12.599], [1.978, 5.001, 13.655], [8.878, 8.697, 17.046], [1.585, 5.085, 10.489], [7.35, 6.743, 15.817], [0.712, 9.165, 13.201], [6.129, 7.152, 11.103], [5.299, 2.538, 10.882], [5.374, 2.425, 17.009], [10.456, 5.063, 9.961], [6.342, 1.71, 7.889], [2.511, 9.424, 8.712], [1.383, 8.343, 6.202], [0.06, 0.426, 11.499], [2.467, 2.821, 7.649], [5.47, 8.047, 7.582], [5.261, 2.635, 7.073], [8.217, 4.462, 13.443], [9.355, 0.16, 6.838], [1.267, 4.969, 6.853], [10.402, 2.577, 6.763], [9.43, 6.233, 9.239], [3.481, 10.419, 6.054], [10.253, 1.352, 9.013], [1.858, 10.378, 9.81], [5.34, 6.526, 9.804], [2.72, 5.62, 6.532], [2.426, 3.737, 10.975], [9.636, 4.574, 11.27], [5.901, 1.93, 9.493], [5.372, 8.234, 11.964], [5.218, 1.034, 13.619], [7.583, 8.795, 6.253], [6.082, 9.27, 6.718], [6.642, 4.504, 12.886], [8.37, 7.98, 15.656], [8.991, 7.71, 9.792], [2.229, 6.995, 5.768], [10.289, 2.823, 13.276], [9.071, 9.065, 6.909], [2.196, 9.582, 5.483], [4.754, 10.084, 14.115], [1.453, 8.596, 7.808], [3.56, 4.339, 5.866], [7.55, 7.645, 10.479], [3.37, 10.364, 7.694], [10.011, 8.319, 10.923], [4.518, 7.212, 8.591], [3.714, 2.834, 6.552], [6.875, 1.063, 13.909], [2.656, 6.473, 13.664], [8.062, 10.429, 14.083], [9.752, 4.257, 12.875], [5.78, 4.316, 14.247], [0.8, 1.04, 10.19], [3.952, 3.436, 10.502], [3.457, 1.497, 5.622], [0.271, 9.901, 22.49], [3.775, 2.127, 22.698], [2.457, 3.089, 17.18], [2.734, 8.797, 15.163], [6.51, 0.78, 19.405], [7.274, 0.654, 24.079], [5.685, 3.498, 20.852], [7.269, 9.9, 22.492], [3.808, 3.677, 19.174], [5.751, 6.029, 20.17], [1.976, 8.662, 20.786], [5.521, 7.061, 24.51], [7.387, 4.847, 20.314], [3.773, 0.653, 24.078], [9.171, 2.207, 19.163], [7.244, 9.765, 20.375], [1.97, 7.426, 18.801], [2.022, 8.492, 22.975], [9.022, 3.245, 22.994], [9.02, 4.619, 24.464], [2.023, 1.804, 24.514], [9.025, 7.447, 19.007], [5.522, 8.491, 22.974], [0.315, 10.078, 20.364], [2.15, 2.329, 19.236], [5.524, 2.429, 19.047], [1.065, 4.715, 17.0], [3.926, 5.183, 20.409], [3.575, 9.957, 20.329], [7.271, 5.911, 24.089], [3.771, 5.912, 24.088], [3.88, 1.093, 19.034], [9.021, 7.06, 24.51], [5.52, 9.866, 24.442], [2.278, 4.362, 15.115], [2.02, 4.619, 24.463], [5.523, 3.243, 22.995], [5.225, 5.185, 16.78], [5.166, 8.292, 16.748], [1.993, 0.758, 20.658], [0.271, 5.91, 24.088], [8.819, 1.552, 17.315], [3.77, 4.651, 22.509], [0.273, 0.654, 24.078], [9.052, 6.052, 20.568], [3.793, 6.532, 18.743], [9.375, 0.397, 14.925], [0.271, 4.652, 22.508], [5.522, 4.619, 24.463], [7.272, 4.653, 22.508], [3.074, 9.13, 18.544], [0.272, 2.13, 22.699], [9.025, 9.864, 24.443], [2.021, 7.06, 24.508], [7.161, 8.305, 19.002], [3.772, 7.375, 22.693], [0.271, 7.374, 22.691], [9.022, 8.49, 22.975], [9.002, 0.626, 20.355], [9.092, 8.663, 20.767], [2.024, 3.243, 22.994], [9.023, 1.803, 24.516], [7.272, 7.374, 22.692], [7.274, 2.129, 22.7], [0.342, 3.567, 18.79], [7.697, 5.897, 18.365], [0.297, 4.915, 20.413], [5.525, 1.804, 24.517], [2.023, 9.866, 24.443], [2.021, 6.044, 20.422], [9.104, 3.498, 20.828], [3.767, 9.9, 22.49], [9.754, 7.643, 14.919], [4.224, 1.988, 14.563], [5.739, 6.879, 17.986], [5.044, 7.703, 14.252], [7.414, 3.371, 18.821], [0.442, 0.996, 18.732], [0.229, 6.115, 18.61], [1.289, 7.648, 14.744], [3.876, 10.351, 16.597], [10.047, 0.025, 16.985], [7.673, 4.286, 16.252], [1.865, 3.471, 20.874], [0.381, 5.345, 13.448], [9.987, 4.37, 16.079], [4.204, 3.631, 15.938], [8.604, 9.828, 12.66], [5.377, 9.064, 20.848], [1.205, 1.152, 13.906], [1.665, 6.696, 16.647], [1.284, 0.393, 16.139], [0.235, 8.823, 18.722], [7.435, 9.104, 14.838]]}, "structure_after_r2SCAN": {"cell_angstrom": [10.5, 10.5, 30.0], "elements": "Si O O O O Si O Si O O O O O O O O Si O O O O Si Si O Si Si Si Si O O O O O O O O O Si O O O Si Si O O O Si O Si Si Si Si O O Si O O O O O O O Si Si O O Si Si O Si O O O O O O O Hf O O O O O O Hf Hf Hf Hf Hf Hf Hf O O Hf Hf Hf Hf Hf Hf Hf Hf Hf Hf O O O O O Hf O O O Hf O O Hf O O O O O O O O O O O O O Hf O O Hf O O O O O Hf O O O O O O O Zr Ac O O O Zr Ac Zr Ac O O O Zr O O Ac O O O O", "tags": "0000011001100101111111111000100010000001101111100111010010010100111111102211121211121211122221211111122122122111212211122212221222112222111221121111111111111111111111", "positions_angstrom": [[9.438, 1.567, 7.619], [3.667, 6.087, 7.778], [10.252, 8.343, 5.999], [7.912, 2.169, 7.772], [0.241, 3.894, 8.9], [9.939, 9.52, 12.011], [4.751, 1.497, 11.894], [0.986, 3.529, 7.527], [6.335, 0.138, 7.534], [6.293, 6.057, 12.231], [6.278, 3.551, 11.544], [3.45, 8.221, 9.302], [4.907, 9.695, 5.642], [1.573, 2.366, 10.726], [9.073, 8.654, 8.498], [2.478, 3.981, 12.543], [1.802, 5.112, 13.493], [8.651, 8.719, 16.79], [1.495, 5.129, 10.492], [7.096, 6.803, 15.573], [0.541, 9.268, 13.155], [6.092, 7.197, 11.049], [5.196, 2.609, 10.782], [5.145, 2.565, 16.818], [10.39, 5.049, 9.952], [6.342, 1.71, 7.889], [2.511, 9.424, 8.712], [1.383, 8.343, 6.202], [0.002, 0.467, 11.44], [2.467, 2.821, 7.649], [5.47, 8.047, 7.582], [5.261, 2.635, 7.073], [8.064, 4.463, 13.348], [9.355, 0.16, 6.838], [1.267, 4.969, 6.853], [10.402, 2.577, 6.763], [9.43, 6.233, 9.239], [3.481, 10.419, 6.054], [10.253, 1.352, 9.013], [1.86, 10.392, 9.799], [5.337, 6.495, 9.77], [2.72, 5.62, 6.532], [2.369, 3.785, 10.929], [9.49, 4.492, 11.166], [5.86, 1.944, 9.457], [5.323, 8.34, 11.798], [5.035, 1.108, 13.469], [7.583, 8.795, 6.253], [6.082, 9.27, 6.718], [6.503, 4.554, 12.797], [8.156, 8.003, 15.392], [8.974, 7.702, 9.781], [2.229, 6.995, 5.768], [10.157, 2.819, 13.192], [9.071, 9.065, 6.909], [2.196, 9.582, 5.483], [4.553, 10.171, 13.946], [1.453, 8.596, 7.808], [3.56, 4.339, 5.866], [7.529, 7.625, 10.432], [3.37, 10.364, 7.694], [9.968, 8.338, 10.905], [4.518, 7.212, 8.591], [3.714, 2.834, 6.552], [6.691, 1.134, 13.73], [2.438, 6.596, 13.466], [7.865, 10.486, 13.888], [9.594, 4.232, 12.783], [5.59, 4.334, 14.114], [0.801, 1.054, 10.177], [3.873, 3.525, 10.376], [3.457, 1.497, 5.622], [-0.013, 10.1, 22.252], [3.491, 2.326, 22.46], [2.182, 3.161, 16.965], [2.538, 8.921, 14.994], [6.213, 0.927, 19.188], [6.99, 0.854, 23.841], [5.392, 3.675, 20.629], [6.986, 10.1, 22.254], [3.529, 3.845, 18.92], [5.474, 6.183, 19.938], [1.685, 8.844, 20.571], [5.238, 7.261, 24.272], [7.117, 5.019, 20.078], [3.489, 0.852, 23.84], [8.901, 2.35, 18.936], [6.961, 9.919, 20.135], [1.707, 7.574, 18.554], [1.738, 8.691, 22.737], [8.739, 3.444, 22.756], [8.737, 4.818, 24.226], [1.74, 2.004, 24.276], [8.753, 7.606, 18.769], [5.238, 8.691, 22.736], [0.033, 10.246, 20.134], [1.872, 2.471, 19.011], [5.249, 2.589, 18.842], [0.819, 4.833, 16.81], [3.633, 5.338, 20.16], [3.29, 10.116, 20.103], [6.988, 6.11, 23.851], [3.488, 6.111, 23.851], [3.618, 1.257, 18.853], [8.738, 7.26, 24.272], [5.237, 10.065, 24.204], [2.076, 4.542, 14.983], [1.736, 4.818, 24.225], [5.239, 3.442, 22.757], [4.938, 5.325, 16.567], [4.962, 8.43, 16.562], [1.716, 0.923, 20.441], [-0.012, 6.11, 23.85], [8.517, 1.638, 17.127], [3.486, 4.85, 22.272], [-0.011, 0.854, 23.84], [8.766, 6.221, 20.356], [3.524, 6.686, 18.517], [9.151, 0.421, 14.772], [-0.013, 4.852, 22.27], [5.238, 4.819, 24.225], [6.989, 4.852, 22.27], [2.806, 9.279, 18.339], [-0.012, 2.329, 22.461], [8.741, 10.063, 24.205], [1.737, 7.26, 24.27], [6.901, 8.474, 18.76], [3.488, 7.574, 22.455], [-0.013, 7.574, 22.453], [8.738, 8.689, 22.737], [8.707, 0.79, 20.14], [8.822, 8.832, 20.535], [1.74, 3.443, 22.757], [8.739, 2.003, 24.278], [6.988, 7.573, 22.454], [6.99, 2.328, 22.462], [0.074, 3.727, 18.567], [7.434, 6.034, 18.154], [0.012, 5.088, 20.178], [5.241, 2.003, 24.279], [1.739, 10.065, 24.205], [1.737, 6.216, 20.183], [8.828, 3.664, 20.599], [3.484, 10.099, 22.252], [9.533, 7.646, 14.657], [4.024, 2.07, 14.394], [5.484, 6.999, 17.767], [4.852, 7.77, 14.085], [7.14, 3.515, 18.609], [0.153, 1.168, 18.545], [-0.061, 6.278, 18.399], [1.105, 7.762, 14.594], [3.704, 10.502, 16.428], [9.776, 0.105, 16.79], [7.418, 4.352, 16.091], [1.605, 3.656, 20.639], [0.208, 5.368, 13.255], [9.766, 4.512, 15.877], [3.972, 3.752, 15.735], [8.439, 9.932, 12.455], [5.099, 9.22, 20.623], [1.161, 1.19, 13.802], [1.422, 6.837, 16.495], [1.043, 0.436, 16.04], [-0.049, 9.003, 18.482], [7.23, 9.137, 14.577]]}, "run_times": ["melt and quench of 2 cells with the learned potential PET-MAD, 64 runs (166 atoms): 3,029 to 5,940 s each on 4 vCPUs (AMD EPYC, Intel Xeon).", "r²SCAN relaxation, 128 runs (166 atoms): 300 to 3,095 s each on 16 vCPUs (AMD EPYC, Intel Xeon).", "HSE06 single point, 4 runs (166 atoms): 790 to 1,558 s each on 16 vCPUs (AMD EPYC, Intel Xeon)."]}